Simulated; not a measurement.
{"formula": "Rb4HI3", "space_group": "P2/c", "property": "Bader charges", "method": {"name": "r²SCAN+rVV10, with Bader's analysis of the density", "program": "our DFT code", "known_error": "In our tests on over 100 crystals, our DFT code's and VASP's mean charges of an element differed by 0.01 e in the median, and by about 0.3 e at most, in perchlorates, where our DFT code's match a calculation with all the electrons."}, "notes": ["A Bader charge is not an oxidation state: in a salt it's usually smaller, and in an alloy it also counts how the atoms share the space.", "Our own script averages the atoms' charges, and gives any maximum of the density on a bond between two like atoms of a non-metal or metalloid to those atoms.", "The values leave out spin–orbit coupling.", "The remaining notes are on the crystal's structure and ground state.", "The gap in r²SCAN+rVV10 is typically 20 to 30% too narrow, by our tests."], "structure": {"cell": {"a": 8.697, "b": 10.043, "c": 8.595, "beta": 109.59}, "sites": [["Rb", "4g", 0.2175, 0.11, 0.0065], ["Rb", "4g", 0.2381, 0.3571, 0.4825], ["H", "2e", 0, 0.1126, 0.25], ["I", "2e", 0, 0.6258, 0.25], ["I", "2f", 0.5, 0.3746, 0.25], ["I", "2f", 0.5, 0.8778, 0.25]], "relaxed_in": "r²SCAN+rVV10", "starting_structure": "a calculated one from the Alexandria database"}, "values": {"mean_charges_e": {"Rb": 0.81, "H": -0.8, "I": -0.82}, "mean_basin_volumes_Å3": {"Rb": 31.9, "H": 30.9, "I": 62.8}}, "ground_state": {"method": "r²SCAN+rVV10", "program": "our DFT code", "energy_above_hull_meV_per_atom": 43, "magnetic_order": "none"}, "run_times": {"this_property": ["Our DFT code, r²SCAN+rVV10 single point with Bader charges (16 atoms, 60 k-points): 33 s on 16 vCPUs (Intel Xeon)."]}}